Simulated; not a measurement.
{"formula": "Na2CaHfSe4", "space_group": "P2/m", "property": "band gap", "method": {"name": "HSE06, without phonons or spin–orbit coupling, but for the values that name the coupling", "program": "dft", "known_error": "In our tests on 150 semiconductors to which it gave 1 to 4 eV, HSE06 missed the measured gap by 0.3 eV on average, and was up to about 1 eV too narrow in ionic ones."}, "notes": ["The change that spin–orbit coupling makes to the gap is from HSE06 made self-consistent with it.", "In our tests on 16 gaps under 4 eV, HSE06 with the coupling was 0.2 eV narrower than measured on average, and it can be 1 eV narrower in an ionic crystal."], "values": {"band_gap_eV": 1.66, "gap_type": "direct", "valence_top_at": "Γ", "conduction_bottom_at": "Γ", "least_direct_gap_eV": 1.66, "band_gap_with_spin_orbit_eV": 1.58, "least_direct_gap_with_spin_orbit_eV": 1.58}, "structure": {"cell": {"a": 7.076, "b": 4.012, "c": 7.245, "beta": 108.17}, "sites": [["Na", "1a", 0, 0, 0], ["Na", "1e", 0.5, 0.5, 0], ["Ca", "1f", 0, 0.5, 0.5], ["Hf", "1g", 0.5, 0, 0.5], ["Se", "2m", 0.2673, 0, 0.7269], ["Se", "2n", 0.2782, 0.5, 0.2782]], "relaxed_in": "r²SCAN", "starting_structure": "a calculated one from the Alexandria database"}, "ground_state": {"method": "r²SCAN", "program": "dft", "energy_above_hull_meV_per_atom": 31, "band_gap_eV": 1.2, "band_gap_with_spin_orbit_eV": 1.14, "magnetic_order": "none"}, "run_times": {"this_property": ["HSE06 single point with band energies (8 atoms, 80 k-points, bands at 2 k-points): 38 s on 16 vCPUs (Intel Xeon).", "HSE06 single point (8 atoms, 16 k-points): 6 s on 16 vCPUs (AMD EPYC).", "HSE06+SOC single point (8 atoms, 16 k-points): 55 s on 16 vCPUs (Intel Xeon).", "Together these used 26 vCPU-minutes."]}}